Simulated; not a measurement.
{"material": "amorphous Sr₀.₆Si₀.₄O₁.₄ on 4H-SiC", "family": "amorphous insulators on GaN and silicon carbide", "design": {"channel": "4H-SiC", "host": "Sr", "guest": "Si", "share": 0.4, "nitrogen": 0}, "what": "one cell of amorphous Sr₀.₆Si₀.₄O₁.₄", "formula": "Sr27O63Si18", "method": "Quenched from the melt with the learned potential PET-MAD, which also gave the vibrations, and relaxed with its cell in r²SCAN (our DFT code). The gap with vibrations is from one snapshot, so its difference from the gap at rest is noisy. A gap is at Γ. It passes over one filled level for every 20 anions, and up to as many empty ones that are spread over fewer than ten atoms. The optical permittivity is from r²SCAN in VASP.", "check_against_measurements": {"summary": "Barriers for holes were compared with 18 photoemission values from three groups, mostly of simple oxides on GaN. A change of insulator within one group's values was 0.63 eV off, against 1.03 eV for predicting no change, but among the metal oxides alone it was hardly better than predicting no change. Barriers for electrons failed the same check (1.6 eV off, no better than no change), and oxynitrides, the interface's own dipole and the other properties are unchecked.", "properties": {"barrier for holes": {"bar": "missed, with an error in a change of 0.63 eV, where 0.5 was allowed and predicting no change gives 1.03", "least_change_taken_as_resolved": "0.65 eV"}}, "failed": {"barrier for electrons": "an error in a change of 1.63 eV, against a bar of 0.50 and 1.60 for predicting no change"}}, "known_limit": "Against 12 measured cases on GaN and SiC, ten of this method's conduction edges were within about 0.8 eV, as often high as low. MgO's was about 3 eV too low, and that of an oxide of Al and Ti 1.5 eV too high. So a change in the barrier for electrons between insulators was no better than predicting none.", "caveats": ["By our own rule, a cell is partly crystallised if its cations' strongest Bragg peak is over half a perfect crystal's. Glassy ones have 0.15 to 0.4 of it, and some lie between.", "The hybrid's gaps of these glasses can miss those of real films by about 2 eV either way. Silica's is 9.9 eV against a measured 8.9 (Afanas'ev and Stesmans, 2000), and MgO's barriers on GaN are 2.3 eV for holes and 0.1 for electrons, against a measured 1.2 and 2.8 (Supardan and colleagues, 2019)."], "quench_ps": 14.1, "partly_crystallised": false, "density_g_cm3": 3.793, "optical_permittivity_zz": 2.739, "gap_ev": {"r2scan": 3.744, "hse06": 4.777, "dielectric_dependent_pbe0": 6.537, "dielectric_dependent_pbe0_with_vibrations": 6.263}, "cations": {"Si": {"anions_around": 4.056, "median_bond_angstrom": 1.635}, "Sr": {"anions_around": 6.407, "median_bond_angstrom": 2.578}}, "largest_force_left_ev_angstrom": 0.04, "structure_from_learned_potential": {"lattice_angstrom": [[12.06, 0.0, 0.0], [0.0, 12.06, 0.0], [0.0, 0.0, 12.06]], "sites_fractional": [["O", 0.9313, 0.0643, 0.2503], ["Si", 0.0815, 0.0684, 0.5293], ["O", 0.7511, 0.8885, 0.9315], ["O", 0.1889, 0.3356, 0.7091], ["Sr", 0.8724, 0.9311, 0.084], ["Si", 0.321, 0.5608, 0.3043], ["O", 0.837, 0.465, 0.5728], ["Sr", 0.8718, 0.3134, 0.9862], ["Si", 0.1879, 0.8668, 0.6774], ["O", 0.2544, 0.6665, 0.3531], ["O", 0.9929, 0.6132, 0.1929], ["Sr", 0.5294, 0.3312, 0.9961], ["Sr", 0.988, 0.0519, 0.8076], ["O", 0.9529, 0.1299, 0.0427], ["O", 0.2932, 0.1454, 0.6466], ["O", 0.6708, 0.3859, 0.4373], ["Si", 0.6797, 0.9167, 0.3521], ["Si", 0.8043, 0.4074, 0.4503], ["O", 0.0922, 0.2125, 0.1946], ["O", 0.5973, 0.9188, 0.7753], ["O", 0.4087, 0.5928, 0.1979], ["O", 0.379, 0.1951, 0.4449], ["O", 0.7184, 0.1678, 0.6201], ["O", 0.3, 0.5594, 0.629], ["O", 0.1351, 0.9745, 0.2318], ["Si", 0.9752, 0.5866, 0.0616], ["Sr", 0.0326, 0.4164, 0.2679], ["O", 0.8729, 0.2934, 0.446], ["O", 0.604, 0.2434, 0.1426], ["O", 0.8444, 0.6255, 0.021], ["O", 0.6492, 0.0493, 0.3601], ["O", 0.5151, 0.4294, 0.8057], ["O", 0.4656, 0.0371, 0.5772], ["Sr", 0.6302, 0.8286, 0.5865], ["Sr", 0.9121, 0.7575, 0.859], ["Sr", 0.5727, 0.0619, 0.1678], ["Sr", 0.9337, 0.8585, 0.5717], ["O", 0.4857, 0.8953, 0.0511], ["O", 0.3701, 0.8504, 0.2284], ["O", 0.9684, 0.845, 0.2675], ["Sr", 0.2828, 0.3615, 0.5188], ["O", 0.1363, 0.178, 0.4816], ["Si", 0.3511, 0.681, 0.656], ["Sr", 0.0112, 0.3209, 0.5861], ["O", 0.9748, 0.1041, 0.6051], ["O", 0.0462, 0.6732, 0.9893], ["O", 0.8446, 0.4869, 0.3505], ["O", 0.7151, 0.445, 0.016], ["Sr", 0.5751, 0.2032, 0.4824], ["Si", 0.7177, 0.5785, 0.0479], ["O", 0.2759, 0.6258, 0.0205], ["Sr", 0.3054, 0.4933, 0.8403], ["Sr", 0.1551, 0.7585, 0.1811], ["Si", 0.3226, 0.5336, 0.1025], ["O", 0.0223, 0.9191, 0.943], ["O", 0.2619, 0.8879, 0.0417], ["Sr", 0.191, 0.7741, 0.9043], ["Sr", 0.7122, 0.4932, 0.8052], ["O", 0.3857, 0.4887, 0.3932], ["Si", 0.3675, 0.9235, 0.1156], ["O", 0.7035, 0.6375, 0.5643], ["O", 0.2814, 0.0042, 0.4601], ["Sr", 0.5497, 0.749, 0.1923], ["Sr", 0.2473, 0.1302, 0.2988], ["O", 0.9896, 0.4568, 0.0378], ["O", 0.7806, 0.297, 0.7997], ["O", 0.7469, 0.0831, 0.825], ["Sr", 0.1275, 0.6172, 0.5154], ["Si", 0.3524, 0.0929, 0.5291], ["O", 0.3693, 0.4323, 0.0324], ["O", 0.6911, 0.5979, 0.1776], ["Si", 0.8302, 0.6024, 0.5944], ["O", 0.4639, 0.7089, 0.5892], ["O", 0.0813, 0.795, 0.7193], ["O", 0.1283, 0.966, 0.6074], ["Sr", 0.5168, 0.7749, 0.8963], ["Si", 0.4869, 0.3155, 0.7417], ["Sr", 0.843, 0.6839, 0.3109], ["Si", 0.9659, 0.1759, 0.1708], ["Si", 0.7119, 0.1935, 0.7491], ["Si", 0.7247, 0.946, 0.8144], ["O", 0.8801, 0.2762, 0.1892], ["O", 0.6346, 0.637, 0.9606], ["O", 0.5755, 0.8348, 0.3853], ["Sr", 0.7096, 0.3841, 0.2255], ["Si", 0.2462, 0.2233, 0.7509], ["O", 0.3722, 0.2642, 0.804], ["O", 0.1789, 0.151, 0.8393], ["Sr", 0.3731, 0.8346, 0.4256], ["O", 0.7767, 0.8932, 0.4448], ["O", 0.813, 0.9006, 0.722], ["O", 0.3609, 0.6901, 0.7899], ["O", 0.4795, 0.3362, 0.612], ["Si", 0.0192, 0.9646, 0.2938], ["Sr", 0.8306, 0.1056, 0.4551], ["O", 0.5756, 0.2168, 0.7821], ["O", 0.8509, 0.6168, 0.7261], ["O", 0.2599, 0.776, 0.6002], ["Sr", 0.157, 0.059, 0.0306], ["O", 0.2697, 0.9141, 0.7695], ["O", 0.1094, 0.4378, 0.4601], ["Sr", 0.537, 0.5213, 0.5215], ["Sr", 0.4299, 0.0356, 0.7721], ["O", 0.239, 0.4958, 0.2102], ["O", 0.9218, 0.6669, 0.5181], ["O", 0.3633, 0.0578, 0.1384], ["O", 0.0225, 0.9906, 0.4286], ["O", 0.7099, 0.8868, 0.2231]]}, "structure_after_r2scan": {"lattice_angstrom": [[11.811, -0.245, 0.334], [-0.245, 12.087, -0.177], [0.334, -0.177, 11.914]], "sites_fractional": [["O", 0.9418, 0.0368, 0.2326], ["Si", 0.1087, 0.0707, 0.5268], ["O", 0.7563, 0.9245, 0.9524], ["O", 0.1809, 0.334, 0.7314], ["Sr", 0.8903, 0.8628, 0.0924], ["Si", 0.3179, 0.5605, 0.3164], ["O", 0.8062, 0.4822, 0.5744], ["Sr", 0.8364, 0.2823, 0.9864], ["Si", 0.185, 0.8612, 0.6861], ["O", 0.2601, 0.67, 0.3704], ["O", 0.9897, 0.6765, 0.1131], ["Sr", 0.5149, 0.3325, 0.998], ["Sr", 0.9896, 0.0458, 0.8219], ["O", 0.9598, 0.1262, 0.0289], ["O", 0.2891, 0.1565, 0.6482], ["O", 0.6745, 0.3819, 0.4198], ["Si", 0.6863, 0.9212, 0.3573], ["Si", 0.8054, 0.4127, 0.4491], ["O", 0.0991, 0.1996, 0.1894], ["O", 0.5957, 0.9258, 0.7929], ["O", 0.3974, 0.5928, 0.1974], ["O", 0.3875, 0.1974, 0.4393], ["O", 0.7258, 0.156, 0.6086], ["O", 0.2901, 0.556, 0.6386], ["O", 0.1516, 0.9685, 0.2222], ["Si", 0.9553, 0.5788, 0.0223], ["Sr", 0.0362, 0.3822, 0.3008], ["O", 0.88, 0.3062, 0.4586], ["O", 0.6571, 0.2392, 0.0844], ["O", 0.826, 0.6261, 0.9799], ["O", 0.6689, 0.0537, 0.3414], ["O", 0.5344, 0.4292, 0.8076], ["O", 0.4476, 0.0305, 0.5658], ["Sr", 0.6388, 0.8233, 0.5979], ["Sr", 0.9028, 0.7533, 0.8309], ["Sr", 0.6584, 0.0502, 0.1251], ["Sr", 0.9371, 0.8739, 0.5646], ["O", 0.5154, 0.9067, 0.0728], ["O", 0.3694, 0.8703, 0.24], ["O", 0.9898, 0.8315, 0.2939], ["Sr", 0.278, 0.3642, 0.5294], ["O", 0.1386, 0.1968, 0.4814], ["Si", 0.3482, 0.675, 0.672], ["Sr", 0.0025, 0.3111, 0.6114], ["O", 0.9947, 0.1007, 0.6124], ["O", 0.0331, 0.5881, 0.9044], ["O", 0.863, 0.4878, 0.3493], ["O", 0.6826, 0.4596, 0.0067], ["Sr", 0.5864, 0.1997, 0.4732], ["Si", 0.7002, 0.5892, 0.0455], ["O", 0.2412, 0.6188, 0.0459], ["Sr", 0.2408, 0.497, 0.8569], ["Sr", 0.1808, 0.7601, 0.2003], ["Si", 0.3014, 0.5282, 0.1134], ["O", 0.0277, 0.8969, 0.9431], ["O", 0.2991, 0.8716, 0.0329], ["Sr", 0.1698, 0.7611, 0.9189], ["Sr", 0.7291, 0.4895, 0.8016], ["O", 0.3869, 0.4889, 0.3956], ["Si", 0.3865, 0.9334, 0.1202], ["O", 0.7055, 0.6508, 0.4907], ["O", 0.25, 0.0264, 0.4678], ["Sr", 0.5527, 0.7506, 0.1993], ["Sr", 0.259, 0.1377, 0.2873], ["O", 0.9276, 0.4565, 0.0693], ["O", 0.798, 0.3002, 0.7761], ["O", 0.7481, 0.0975, 0.8259], ["Sr", 0.1227, 0.6213, 0.5366], ["Si", 0.3463, 0.1049, 0.5284], ["O", 0.341, 0.4282, 0.0339], ["O", 0.7054, 0.6023, 0.1806], ["Si", 0.8057, 0.6208, 0.5702], ["O", 0.4747, 0.6977, 0.6181], ["O", 0.0776, 0.777, 0.7164], ["O", 0.1276, 0.9542, 0.6133], ["Sr", 0.4878, 0.7812, 0.9115], ["Si", 0.4942, 0.3201, 0.7405], ["Sr", 0.8421, 0.6842, 0.3143], ["Si", 0.9717, 0.1578, 0.1616], ["Si", 0.7185, 0.1945, 0.7372], ["Si", 0.7251, 0.9593, 0.829], ["O", 0.8796, 0.2445, 0.2078], ["O", 0.6069, 0.6672, 0.0006], ["O", 0.5727, 0.8489, 0.3995], ["Sr", 0.7358, 0.3945, 0.2077], ["Si", 0.2467, 0.2276, 0.7636], ["O", 0.3755, 0.2682, 0.8085], ["O", 0.1846, 0.1461, 0.8507], ["Sr", 0.3738, 0.8544, 0.4387], ["O", 0.7789, 0.9102, 0.4537], ["O", 0.8176, 0.909, 0.7354], ["O", 0.3361, 0.6851, 0.8078], ["O", 0.4832, 0.3358, 0.6099], ["Si", 0.0335, 0.9579, 0.2924], ["Sr", 0.8531, 0.1133, 0.4387], ["O", 0.5796, 0.218, 0.7707], ["O", 0.7737, 0.6604, 0.699], ["O", 0.2728, 0.7756, 0.6125], ["Sr", 0.1749, 0.0412, 0.0232], ["O", 0.2569, 0.9149, 0.7848], ["O", 0.1039, 0.4389, 0.484], ["Sr", 0.5394, 0.5198, 0.5203], ["Sr", 0.4254, 0.0384, 0.7703], ["O", 0.2251, 0.4904, 0.2334], ["O", 0.9244, 0.6755, 0.5209], ["O", 0.3668, 0.0661, 0.1217], ["O", 0.0356, 0.0043, 0.4231], ["O", 0.7281, 0.8661, 0.2352]]}, "run_times": ["r²SCAN and HSE06 on the channel's crystal in our DFT code (8 atoms): 8 s on 16 vCPUs (Intel Xeon).", "melt, quench and vibrations of the glass with PET-MAD, 6 runs (108 atoms): 1,565 to 3,192 s each on 4 vCPUs (AMD EPYC).", "r²SCAN relaxation of the glass in our DFT code, 6 runs (108 atoms): 127 to 496 s each on 16 vCPUs (AMD EPYC, Intel Xeon).", "levels of the glass in our DFT code, once with HSE06 and twice with dielectric-dependent PBE0, 6 runs (108 atoms): 203 to 370 s each on 16 vCPUs (AMD EPYC, Intel Xeon).", "melt and quench of the insulator on the channel with PET-MAD, 10 runs (281 atoms): 1,185 to 1,636 s each on 16 vCPUs (AMD EPYC).", "r²SCAN relaxation of the stack in our DFT code, 10 runs (377 atoms): 220 to 976 s each on 16 vCPUs (Intel Xeon)."]}